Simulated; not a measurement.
{"formula": "Mn3F8", "space_group": "Cc", "property": "band gap and magnetic moments under pressure", "method": {"name": "r²SCAN+U+rVV10 (U = 1.7 eV on Mn), from cells of slightly less and more volume with the shape and atoms relaxed, at 0 K", "program": "dft", "known_error": "In our tests of r²SCAN on nine mostly stiff crystals without moments, the gap's dE/d ln V was on average 1.0 eV from the measured one and its dE/dP 7 meV per GPa, though a soft crystal's error per GPa can be many times that, and those tests say nothing of a magnet's slopes."}, "notes": ["Its molecules, chains or layers are only weakly bound to one another, so the modulus, and any slope per GPa, is rough.", "The remaining notes are on the crystal's structure and ground state.", "In our tests on five chlorides and bromides, the gap in r²SCAN with a U was up to 1.5 eV too narrow. We have tested no fluoride, whose gap may be several eV too narrow.", "r²SCAN+U+rVV10 can choose the wrong magnetic order, or give one to a crystal that really has none."], "caution": "Some of these results are doubtful; see the notes after them.", "values": {"gap_slope_with_pressure_meV_per_GPa": 66.5, "gap_slope_with_log_volume_eV": -1.36, "least_direct_gap_slope_with_log_volume_eV": -0.93, "log_moment_slope_with_log_volume": 0.0, "hydrostatic_bulk_modulus_GPa": 20.4}, "structure": {"cell": {"a": 6.592, "b": 10.834, "c": 8.061, "beta": 91.15}, "sites": [["Mn", "4a", -0.0022, 0.0845, -0.0075], ["Mn", "4a", 0, 0.4172, 0.5], ["Mn", "4a", 0.2506, 0.1679, 0.5139], ["F", "4a", 0.0275, 0.0547, 0.6244], ["F", "4a", 0.0441, 0.2405, 0.3965], ["F", "4a", 0.229, 0.1535, 0.0864], ["F", "4a", 0.2593, -0.0247, 0.8769], ["F", "4a", 0.2551, 0.318, 0.6377], ["F", "4a", 0.2643, 0.4836, 0.3987], ["F", "4a", 0.4611, 0.2711, 0.374], ["F", "4a", 0.4563, 0.09, 0.6315]], "relaxed_in": "r²SCAN+U+rVV10 (U = 1.7 eV on Mn)", "starting_structure": "a calculated one from the Materials Project"}, "ground_state": {"method": "r²SCAN+U+rVV10", "program": "dft", "energy_above_hull_meV_per_atom": 99, "band_gap_eV": 1.51, "magnetic_order": "ferromagnetic", "kind_of_order_is_decided_in_this_method": false}, "notes_on_the_results": {"notes": ["With 2% less and more volume (steps of 0.02 in ln V), and the shape and atoms relaxed, in the same magnetic order, the pressure changes by +0.43 and −0.39 GPa, which is a bulk modulus of 20.4 GPa. Each 1% of volume changes a by −0.04%, b by 0.02% and c by 1.03%, and the angles too.", "The r²SCAN+U+rVV10 gap changes by +30 meV when squeezed and by −25 meV when stretched, so dE/d ln V is −1.36 eV and dE/dP is 66.5 meV per GPa.", "The least direct gap changes by +21 meV when squeezed and by −16 meV when stretched, so its dE/d ln V is −0.93 eV and its dE/dP is 45.4 meV per GPa.", "The integral of the spin density's size, which is 1.20 μB per atom, changes by −0.01% when squeezed and by +0.01% when stretched, so d ln m/d ln V is 0.00. The net moment doesn't change.", "A slope of under 1 eV in the volume is within the method's error, so even its sign is unsure.", "The remaining notes are on the crystal's structure and ground state.", "The magnetic order is undecided, since the lowest states are too close to rank with confidence."]}, "run_times": {"this_property": ["r²SCAN+U+rVV10 relaxation in a fixed cell, 9 runs (22 atoms, 144 k-points, spin-polarised): from 31 s (1 step) to 3.3 min (8 steps) on 16 vCPUs, summing to 19 min.", "r²SCAN+U+rVV10 single point with band energies, 3 runs (22 atoms, 144 k-points, spin-polarised): from 38 s (bands at 58 k-points) to 44 s (bands at 45 k-points) on 16 vCPUs, summing to 2.1 min.", "Together these used 5.5 vCPU-hours."]}}